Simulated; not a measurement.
{"material": "amorphous SiO₂/largely crystalline HfO₂ with an oxide layer of 75% Dy and 25% Cs", "family": "dipole layers between amorphous silica and largely crystalline hafnia", "design": {"dopant": "Dy", "codopant": "Cs", "share": 25}, "added_cations_1e14_per_cm2": {"Cs": 1.81, "Dy": 5.44}, "method": "Learned potentials made this structure. NEP89 quenched the two films, and PET-MAD relaxed them, and then, with every mass set to 25 u, melted the middle of the stack at 5000 K, held it at 3200 K for 4.5 ps, cooled it to 1400 K in 9 ps and then to 100 K, and relaxed it. r²SCAN in our DFT code at 500 eV (PAW, Γ point, dipole correction) then relaxed it for up to 12 steps, towards 0.12 eV/Å. Atoms tagged 0 stayed where the potentials put them, and those tagged 2 moved as one body. The undoped stacks' and crystalline oxides' values were calculated beforehand in our DFT code, with the same PAW files. A threshold shift is the vacuum step of a blank, which is the same stack with a layer of HfO₂, less this stack's. The learned potential is poor for open 4f shells, so it melted Y in place of Dy, and only the DFT relaxation tells the two apart. There Dy is trivalent, with its 4f electrons held in the core, so their levels are left out of the gap.", "check_against_measurements": "This method missed its check: for six elements, differences between mean shifts were 0.32 V off, where 0.25 was allowed and predicting no change gives 0.44. That supports a large change's direction, and not its size. The other quantities are unchecked. No measured shift was compared for Cs. Measured with Dy alone, in other stacks: about −0.25 V from a 1 nm cap, of which an unknown share reached the interface (Van Elshocht et al., Journal of Vacuum Science and Technology B 27, 209, 2009).", "limits": "There is no silicon channel, gate metal or fixed charge, and the layer was put at the interface by hand. The potentials have no explicit long-range electrostatics. PET-MAD's energies favour large dipoles more than r²SCAN's do, so it probably exaggerates differences between layers. The slab's free faces can set its gap. The melt's height is fixed by an assumed volume for each oxide, which the added thickness mostly repeats.", "note": "This is one small glass. Its step scatters from glass to glass by 0.6 to 1.2 V, depending on the layer, so only the mean of many is a prediction. A state's shares are as our DFT code divides it among the atoms, and another division would give other shares.", "caution": "Some of these results are doubtful; see the notes after them.", "zero_of_the_shifts": "The blank only adds HfO₂ to HfO₂, which should shift nothing, yet its vacuum step lies 0.26 ± 0.05 V from that of the stack with no layer, for an unknown cause. So the zero of these shifts is unsure by about that much, and those from the blank were mostly more negative than the measured ones.", "threshold_shift_of_all_cells_V": {"mean": -0.76, "standard_error": 0.079, "cells": 125, "mean_from_the_stack_with_no_layer": -0.489}, "r2SCAN": {"vacuum_step_hafnia_less_silica_eV": -1.422, "slab_gap_eV": 3.831, "highest_filled_state_shares": {"O": 0.95, "Si": 0.0, "Hf": 0.03, "Dy": 0.01, "Cs": 0.0}, "lowest_empty_state_shares": {"O": 0.39, "Si": 0.0, "Hf": 0.61, "Dy": 0.0, "Cs": 0.0}, "threshold_shift_V": 0.674, "largest_force_left_eV_per_angstrom": 0.395, "dopants": {"Cs": {"effective_coordination_number": 9.01, "oxygen_bond_angstrom": 3.292, "share_of_its_oxygens_on_Si": 0.74, "share_of_its_oxygens_on_Hf": 0.16}, "Dy": {"effective_coordination_number": 5.02, "oxygen_bond_angstrom": 2.26, "share_of_its_oxygens_on_Si": 0.3, "share_of_its_oxygens_on_Hf": 0.61}}, "Si_O_Si_bridges": 44, "oxygens_on_one_Si": 8, "O_O_bonds": 0}, "structure_from_the_learned_potentials": {"cell_angstrom": [10.5, 10.5, 29.0], "elements": "O Si Si O Si Si O O O O O O O O Si Si O Si O O Si O Si O O O O O O O O O Si Si Si Si O Si O O O O O O O O O Si Si Si O O Si O Si Si Si O O Si O Si O O O O O O O O Si O O O O Hf O Hf Hf O O Hf O O Hf O O O O O O O O O Hf O O O O Hf Hf O Hf Hf Hf O O Hf O Hf O O Hf Hf Hf O Hf O Hf Hf O Hf O O O O O O O O O O O O Hf O O Hf O O Hf Hf O O Dy O O Dy O Cs O Dy O O Cs O Dy Dy O O Dy O", "tags": "001111010100100111101010100001111000001110011111100001000101111000001001212112212111211222221112121212211222212222211212111111122121111222211212111111111111111111", "positions_angstrom": [[3.792, 8.636, 7.508], [7.759, 6.128, 5.774], [9.155, 1.084, 9.218], [5.935, 8.924, 12.411], [0.087, 8.713, 8.816], [2.048, 9.475, 10.989], [2.529, 9.743, 5.578], [4.08, 5.186, 9.678], [0.84, 8.974, 7.382], [9.701, 7.329, 8.877], [9.82, 1.981, 7.91], [0.315, 0.647, 5.89], [1.191, 8.472, 9.993], [5.934, 2.507, 5.484], [5.158, 8.145, 8.249], [6.88, 8.518, 13.752], [8.069, 3.344, 11.673], [3.143, 1.202, 8.997], [6.604, 9.553, 15.0], [5.305, 6.587, 7.866], [1.116, 2.677, 13.765], [7.894, 6.068, 7.386], [4.648, 5.291, 11.169], [7.062, 10.428, 5.438], [6.428, 3.204, 9.462], [6.581, 5.103, 5.326], [7.075, 1.338, 7.636], [5.059, 8.904, 5.201], [7.426, 7.683, 5.366], [5.177, 8.419, 9.842], [3.336, 8.828, 11.747], [4.945, 2.1, 12.106], [7.37, 4.11, 10.424], [0.003, 4.905, 5.913], [1.467, 10.311, 6.663], [2.9, 5.617, 5.708], [6.392, 8.9, 7.506], [5.436, 4.038, 5.792], [3.702, 4.298, 12.006], [4.565, 6.733, 11.802], [7.549, 0.992, 9.805], [0.161, 3.307, 5.76], [8.515, 2.015, 5.587], [6.258, 4.972, 11.259], [0.606, 1.405, 14.646], [9.879, 1.853, 10.452], [3.07, 2.445, 10.095], [9.306, 2.251, 11.934], [6.245, 1.671, 8.934], [7.073, 1.446, 6.018], [10.377, 5.223, 7.512], [4.625, 1.343, 8.216], [3.629, 8.592, 5.872], [8.525, 5.002, 9.639], [6.535, 8.962, 5.867], [9.963, 1.967, 6.29], [4.356, 5.309, 8.131], [2.349, 2.211, 12.765], [9.2, 5.596, 5.192], [3.516, 2.652, 11.706], [2.833, 10.475, 9.992], [4.829, 8.284, 11.442], [9.669, 10.035, 9.081], [1.372, 5.433, 5.24], [4.016, 4.548, 5.12], [2.956, 5.472, 7.333], [5.168, 4.098, 7.407], [2.117, 0.875, 7.737], [10.431, 3.164, 12.705], [3.246, 7.139, 5.3], [9.157, 5.873, 8.365], [8.851, 1.031, 12.808], [4.316, 7.331, 23.88], [7.741, 6.295, 19.9], [0.819, 10.146, 23.835], [4.558, 2.366, 18.276], [4.385, 3.632, 20.184], [0.818, 3.526, 22.345], [4.319, 8.777, 22.358], [4.68, 1.276, 16.648], [6.07, 4.941, 21.863], [2.511, 10.043, 19.622], [7.792, 9.177, 20.175], [9.287, 9.199, 17.998], [4.318, 3.525, 22.347], [4.282, 8.878, 20.203], [7.837, 3.754, 20.2], [6.07, 10.19, 21.873], [0.817, 4.891, 23.82], [7.816, 10.145, 23.834], [7.82, 4.892, 23.82], [2.568, 4.939, 21.864], [7.529, 4.676, 15.003], [0.778, 6.293, 15.906], [2.714, 4.831, 19.616], [7.816, 2.087, 23.876], [6.022, 8.828, 18.177], [7.816, 7.332, 23.878], [9.153, 1.423, 19.496], [6.067, 6.187, 23.45], [6.538, 0.672, 16.118], [4.316, 2.085, 23.878], [0.818, 8.779, 22.36], [6.103, 5.983, 15.798], [6.079, 5.068, 19.689], [2.569, 2.411, 22.062], [9.568, 7.664, 22.068], [7.818, 8.778, 22.359], [9.567, 10.191, 21.878], [7.85, 7.633, 18.34], [6.067, 7.664, 22.067], [2.567, 10.192, 21.875], [9.567, 6.186, 23.45], [9.566, 0.944, 23.459], [2.568, 6.187, 23.45], [4.34, 6.154, 19.855], [9.506, 5.081, 19.706], [0.818, 2.087, 23.874], [7.971, 2.528, 18.443], [6.067, 0.94, 23.457], [2.785, 8.921, 17.997], [9.707, 10.091, 19.738], [6.161, 3.644, 18.167], [3.034, 3.675, 17.904], [2.372, 6.278, 18.263], [9.845, 6.656, 18.554], [8.38, 1.452, 16.715], [9.567, 2.412, 22.064], [4.322, 10.143, 23.832], [4.076, 0.862, 19.544], [4.319, 4.891, 23.82], [4.788, 4.571, 15.118], [6.072, 6.292, 17.99], [0.827, 4.204, 20.136], [5.899, 10.088, 19.734], [9.569, 4.939, 21.862], [6.066, 2.412, 22.064], [7.816, 3.526, 22.345], [2.568, 7.665, 22.068], [0.982, 0.443, 18.663], [4.242, 7.467, 18.267], [2.568, 0.942, 23.458], [6.464, 1.102, 18.554], [0.818, 7.332, 23.879], [2.748, 5.11, 16.094], [6.225, 7.12, 14.224], [9.275, 4.031, 17.933], [9.375, 5.233, 16.072], [0.845, 8.945, 20.275], [0.068, 6.208, 12.184], [4.182, 6.873, 16.358], [6.074, 3.49, 13.642], [1.054, 9.872, 12.159], [8.445, 8.472, 13.385], [3.417, 10.134, 14.478], [6.502, 1.804, 14.652], [10.021, 9.969, 13.644], [10.481, 0.743, 16.708], [1.446, 3.899, 14.744], [8.034, 6.86, 16.514], [0.779, 7.895, 17.328], [0.339, 9.441, 15.711]]}, "structure_after_r2SCAN": {"cell_angstrom": [10.5, 10.5, 29.0], "elements": "O Si Si O Si Si O O O O O O O O Si Si O Si O O Si O Si O O O O O O O O O Si Si Si Si O Si O O O O O O O O O Si Si Si O O Si O Si Si Si O O Si O Si O O O O O O O O Si O O O O Hf O Hf Hf O O Hf O O Hf O O O O O O O O O Hf O O O O Hf Hf O Hf Hf Hf O O Hf O Hf O O Hf Hf Hf O Hf O Hf Hf O Hf O O O O O O O O O O O O Hf O O Hf O O Hf Hf O O Dy O O Dy O Cs O Dy O O Cs O Dy Dy O O Dy O", "tags": "001111010100100111101010100001111000001110011111100001000101111000001001212112212111211222221112121212211222212222211212111111122121111222211212111111111111111111", "positions_angstrom": [[3.792, 8.636, 7.508], [7.759, 6.128, 5.774], [9.124, 1.037, 9.16], [5.958, 8.647, 12.356], [0.066, 8.701, 8.786], [2.086, 9.465, 10.897], [2.529, 9.743, 5.578], [4.1, 5.109, 9.674], [0.84, 8.974, 7.382], [9.699, 7.327, 8.854], [9.82, 1.981, 7.91], [0.315, 0.647, 5.89], [1.208, 8.473, 9.924], [5.934, 2.507, 5.484], [5.158, 8.145, 8.249], [7.185, 8.03, 13.315], [8.216, 3.324, 11.544], [3.155, 1.183, 8.957], [7.148, 8.825, 14.746], [5.305, 6.587, 7.866], [1.306, 2.375, 13.56], [7.894, 6.068, 7.386], [4.69, 5.153, 11.172], [7.062, 10.428, 5.438], [6.568, 3.238, 9.332], [6.581, 5.103, 5.326], [7.075, 1.338, 7.636], [5.059, 8.904, 5.201], [7.426, 7.683, 5.366], [5.169, 8.34, 9.838], [3.308, 8.723, 11.673], [5.143, 1.98, 11.504], [7.436, 4.124, 10.357], [0.003, 4.905, 5.913], [1.467, 10.311, 6.663], [2.9, 5.617, 5.708], [6.392, 8.9, 7.506], [5.436, 4.038, 5.792], [3.74, 4.122, 11.959], [4.448, 6.588, 11.789], [7.548, 0.98, 9.809], [0.161, 3.307, 5.76], [8.515, 2.015, 5.587], [6.298, 4.917, 11.198], [0.717, 1.112, 14.364], [9.953, 1.701, 10.391], [2.947, 2.437, 9.994], [9.426, 2.215, 11.824], [6.243, 1.678, 8.956], [7.073, 1.446, 6.018], [10.377, 5.223, 7.512], [4.625, 1.343, 8.216], [3.629, 8.592, 5.872], [8.593, 5.028, 9.64], [6.535, 8.962, 5.867], [9.963, 1.967, 6.29], [4.356, 5.309, 8.131], [2.63, 1.952, 12.677], [9.2, 5.596, 5.192], [3.637, 2.524, 11.511], [2.939, 10.443, 9.954], [4.788, 8.119, 11.402], [9.597, 9.985, 9.0], [1.372, 5.433, 5.24], [4.016, 4.548, 5.12], [2.956, 5.472, 7.333], [5.168, 4.098, 7.407], [2.117, 0.875, 7.737], [10.682, 3.01, 12.512], [3.246, 7.139, 5.3], [9.157, 5.873, 8.365], [8.784, 1.151, 12.807], [4.771, 6.757, 23.272], [8.238, 5.733, 19.292], [1.274, 9.571, 23.227], [4.934, 1.823, 17.848], [4.822, 3.112, 19.619], [1.273, 2.951, 21.737], [4.774, 8.203, 21.75], [4.87, 0.455, 16.47], [6.525, 4.366, 21.256], [2.976, 9.497, 19.047], [8.238, 8.631, 19.595], [9.744, 8.646, 17.465], [4.772, 2.95, 21.739], [4.755, 8.292, 19.583], [8.296, 3.173, 19.565], [6.525, 9.616, 21.266], [1.272, 4.317, 23.212], [8.271, 9.57, 23.227], [8.275, 4.318, 23.212], [3.023, 4.365, 21.256], [8.02, 3.98, 14.646], [1.307, 6.011, 15.251], [3.164, 4.331, 19.009], [8.27, 1.513, 23.268], [6.506, 8.398, 17.52], [8.27, 6.758, 23.271], [9.603, 0.823, 18.593], [6.522, 5.613, 22.842], [6.736, -0.1, 15.838], [4.771, 1.511, 23.27], [1.273, 8.204, 21.752], [6.633, 5.408, 15.234], [6.542, 4.548, 19.092], [3.024, 1.836, 21.455], [10.023, 7.09, 21.461], [8.273, 8.204, 21.751], [10.022, 9.617, 21.271], [8.341, 7.07, 17.708], [6.522, 7.09, 21.459], [3.022, 9.617, 21.268], [10.022, 5.611, 22.842], [10.021, 0.369, 22.851], [3.022, 5.612, 22.842], [4.815, 5.62, 19.233], [9.97, 4.503, 19.076], [1.273, 1.513, 23.267], [8.325, 2.054, 17.742], [6.522, 0.365, 22.849], [3.245, 8.404, 17.392], [10.157, 9.55, 19.18], [6.531, 3.14, 17.56], [3.481, 3.174, 17.348], [2.858, 5.77, 17.633], [10.331, 6.05, 17.875], [8.561, 0.872, 16.063], [10.022, 1.838, 21.457], [4.777, 9.569, 23.224], [4.52, 0.33, 19.18], [4.774, 4.316, 23.213], [5.276, 4.007, 14.623], [6.575, 5.81, 17.414], [1.286, 3.661, 19.52], [6.335, 9.546, 19.174], [10.024, 4.365, 21.255], [6.521, 1.837, 21.456], [8.272, 2.952, 21.738], [3.023, 7.091, 21.46], [1.463, -0.074, 18.156], [4.711, 6.964, 17.65], [3.023, 0.368, 22.85], [6.858, 0.643, 18.104], [1.273, 6.757, 23.271], [3.236, 4.691, 15.558], [6.799, 6.492, 13.612], [9.75, 3.453, 17.302], [10.009, 4.696, 15.49], [1.299, 8.37, 19.662], [0.671, 6.166, 12.054], [4.722, 6.386, 15.754], [6.594, 2.693, 13.367], [1.07, 9.973, 11.996], [8.645, 8.243, 12.678], [3.503, 9.853, 14.302], [6.225, 0.915, 14.333], [9.958, 9.824, 13.364], [10.72, 0.324, 16.365], [1.543, 3.532, 14.643], [8.561, 6.314, 15.899], [1.207, 7.484, 16.737], [0.558, 9.087, 15.212]]}, "notes_on_the_results": {"known_limit": "Where our DFT code holds a lanthanide's 4f shell in the core, it uses pslibrary's PAW files with an added f projector. That projector was set by agreement with VASP, so a repeat in VASP isn't wholly independent. "}, "run_times": ["melt and quench of 2 cells with the learned potential PET-MAD, 64 runs (162 atoms): 1,912 to 5,877 s each on 4 vCPUs (AMD EPYC, Intel Xeon).", "r²SCAN relaxation in our DFT code, 126 runs (162 atoms): 134 to 1,678 s each on 16 vCPUs (AMD EPYC, Intel Xeon).", "HSE06 single point in our DFT code, 4 runs (162 atoms): 499 to 772 s each on 16 vCPUs (AMD EPYC)."]}